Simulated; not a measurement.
{"formula": "Hf4GaSi", "space_group": "P4/mcc", "property": "relaxed structure and formation energy", "method": {"name": "r²SCAN", "program": "dft", "known_error": "On alloys and other crystals with few anions or none in our tests, it missed measured formation enthalpies by 0.05 eV per atom and volumes by 1.5% on average. Its competing phases and elements may have used any of our builds. Put on one zero, their energies agreed within 0.13 meV per atom in nine of ten, but about one magnetic run in fifty ended in another state."}, "notes": ["A learned potential took the relaxation's first steps, and DFT finished it. No distortion of lower symmetry was looked for, except any that an order of spins or orbitals brings, so the crystal may be unstable against one.", "The values with spin–orbit coupling rest on a further run, with no atom moved. All the others leave it out.", "The hull is built from a list of measured and predicted phases of these elements, in the same method. Most of those were relaxed by a learned potential and then loosely by DFT, which in a few left the potential's cell as it was.", "In our tests the cohesive energies of 22 transition metals missed by 0.4 eV per atom on average, and a compound carries its elements' errors in proportion.", "The states at the Fermi level are averaged over about 0.1 eV.", "The formation energy is relative to hcp Hf, α-Ga and diamond Si.", "Our list of phases has no other structure of this formula, so none was compared."], "structure": {"cell": {"a": 6.625, "c": 5.209}, "sites": [["Hf", "8m", 0.1583, 0.3482, 0], ["Ga", "2a", 0, 0, 0.25], ["Si", "2c", 0.5, 0.5, 0.25]], "relaxed_in": "r²SCAN", "before_relaxation": {"source": "a calculated one from the Alexandria database", "space_group": "P4/mcc", "cell": {"a": 6.659, "c": 5.219}, "sites": [["Hf", "8m", 0.1579, 0.3484, 0], ["Ga", "2a", 0, 0, 0.25], ["Si", "2c", 0.5, 0.5, 0.25]]}}, "values": {"formation_energy_eV_per_atom": -0.629, "energy_above_hull_meV_per_atom": 0, "cohesive_energy_eV_per_atom": 6.12, "band_gap_eV": 0.0, "states_at_fermi_level_per_eV_per_atom": 0.59, "unenhanced_sommerfeld_coefficient_mJ_per_K2_per_mol_of_atoms": 1.4, "density_g_per_cm3": 11.79, "volume_Å3_per_atom": 19.05, "magnetic_order": "none", "formation_energy_with_spin_orbit_eV_per_atom": -0.63, "band_gap_with_spin_orbit_eV": 0.0, "states_at_fermi_level_with_spin_orbit_per_eV_per_atom": 0.59, "dimensions_of_bonding": 3, "is_polar": false, "nearest_neighbours_Å": {"Ga–Ga": 2.6, "Si–Si": 2.6, "Hf–Si": 2.8}, "neighbours": {"Hf": "2 Si at 2.80 Å, 2 Ga at 2.85 Å and 11 Hf at 2.91 to 3.58 Å", "Ga": "2 Ga at 2.60 Å and 8 Hf at 2.85 Å", "Si": "2 Si at 2.60 Å and 8 Hf at 2.80 Å"}, "lowest_mixture_of_other_formulas": [{"formula": "Hf2Ga", "space_group": "I4/mcm", "share_of_atoms": 0.5, "formation_energy_eV_per_atom": -0.466, "structure_is_from": "the Materials Project"}, {"formula": "Hf2Si", "space_group": "I4/mcm", "share_of_atoms": 0.5, "formation_energy_eV_per_atom": -0.789, "structure_is_from": "the Materials Project"}], "energy_above_that_mixture_meV_per_atom": -2}, "notes_on_the_results": {"notes": ["The relaxed crystal is itself among the listed phases, one from Alexandria.", "No lower state came from starting with parallel spins."]}, "run_times": {"relaxation_and_ground_state": ["The learned potential PET-MAD, first guess at the structure, which DFT may not use (12 atoms): 15 s on 4 vCPUs (AMD EPYC).", "r²SCAN single point, 5 runs (12 atoms): from 12 s (144 k-points, spin-polarised, light settings) to 29 s (48 k-points, spin-polarised) on 4 vCPUs, summing to 1.8 min.", "r²SCAN relaxation (12 atoms, 160 k-points, 4 steps): 23 s on 4 vCPUs (Intel Xeon Platinum 8488C).", "r²SCAN single point with band energies (12 atoms, 180 k-points, bands at 118 k-points): 29 s on 4 vCPUs (Intel Xeon 6975P-C).", "r²SCAN single point with density of states (12 atoms, 108 k-points, 864-point k-mesh for the density of states): 16 s on 4 vCPUs (AMD EPYC 9R45).", "r²SCAN+SOC single point with density of states (12 atoms, 108 k-points, 864-point k-mesh for the density of states): 88 s on 4 vCPUs (Intel Xeon 6975P-C).", "Together these used 19 vCPU-minutes."]}}